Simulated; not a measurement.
{"formula": "Sr2RhO4", "space_group": "I4_1/acd", "property": "phonon spectrum", "method": {"name": "harmonic phonons by finite displacements in r²SCAN", "program": "The DFT code for the forces and phonopy 4.13 for the interpolation, with our own scripts for the force constants and sums", "known_error": "In our tests on crystals that r²SCAN makes magnetic metals, the highest optical frequency at Γ, without any longitudinal shift, was typically 4% from the measured one and at worst 19% (12 crystals), but it gave a stable ferromagnet (hcp Co) a large imaginary mode in two programs."}, "notes": ["The force constants are from frozen waves at 4 distinct wavevectors, on a superlattice that is at least 10 Å across. The softest waves were calculated again with more k-points.", "The electrons are smeared by 0.15 eV, which weakens any anomaly that comes from the Fermi surface.", "The sums over the modes are given whether or not the crystal survives to each temperature, and leave out anharmonicity, thermal expansion, the electrons' part and the spins' part.", "The k-points can move a metal's low modes far: in our tests a denser mesh raised one by half in one metal, and made a large imaginary one real in another.", "The spectrum is that of this magnetic state, and weak moments that the real metal lacks could hide an instability.", "An instability that the Fermi surface causes between the calculated wavevectors could be missed, as could a weak one to a uniform strain.", "The Debye temperature is that of a Debye spectrum with the same mean frequency, and can lie far from the usual one, which rests on the sound waves.", "Wavevectors q are in the reciprocal axes of the conventional cell.", "The remaining notes are on the crystal's structure and ground state.", "Without a U, r²SCAN can turn an insulating oxide or halide with moments into a metal.", "r²SCAN can give a metal moments that are too large, or that the real one lacks, and can choose the wrong order."], "caution": "Some of these results are doubtful; see the notes after them.", "structure": {"origin_choice": 2, "cell": {"a": 5.448, "c": 25.834}, "sites": [["Sr", "16d", 0, 0.25, 0.0508], ["Rh", "8a", 0, 0.25, 0.375], ["O", "16d", 0, 0.25, 0.2953], ["O", "16f", 0.2004, 0.4504, 0.125]], "relaxed_in": "r²SCAN", "starting_structure": "a calculated one from the Materials Project"}, "values": {"has_imaginary_modes": false, "highest_frequency_cm-1": 660, "optical_frequencies_at_gamma_cm-1": [56, 56, 67, 67, 80, 80, 103, 103, 104, 104, 118, 118, 121, 121, 133, 133, 134, 142, 146, 146, 148, 148, 163, 163, 180, 190, 203, 203, 205, 208, 208, 213, 213, 229, 229, 237, 237, 240, 240, 245, 245, 251, 257, 289, 289, 298, 298, 338, 338, 338, 338, 348, 348, 349, 349, 350, 350, 375, 375, 375, 375, 377, 386, 386, 396, 443, 459, 459, 461, 461, 469, 530, 557, 557, 563, 620, 620, 620, 620, 660, 660], "frequencies_at_zone_boundary_cm-1": {"q = (0, 0, 1)": [34, 34, 36, 36, 72, 72, 77, 77, 79, 79, 96, 96, 109, 109, 119, 119, 122, 122, 127, 127, 145, 145, 153, 153, 171, 171, 172, 172, 190, 190, 198, 198, 211, 211, 225, 225, 226, 226, 235, 235, 240, 240, 243, 243, 251, 251, 294, 294, 295, 295, 336, 336, 340, 340, 348, 348, 349, 349, 349, 349, 374, 374, 375, 375, 388, 388, 394, 394, 455, 455, 455, 455, 464, 464, 545, 545, 556, 556, 620, 620, 620, 620, 660, 660], "q = (1/2, 0, 1/2)": [69, 69, 77, 77, 82, 82, 88, 88, 92, 92, 93, 93, 98, 98, 111, 111, 115, 115, 121, 121, 144, 144, 150, 150, 187, 187, 189, 189, 192, 192, 201, 201, 209, 209, 211, 211, 215, 215, 224, 224, 229, 229, 233, 233, 239, 239, 247, 247, 317, 317, 320, 320, 326, 326, 329, 329, 333, 333, 334, 334, 362, 362, 375, 375, 376, 376, 378, 378, 454, 454, 467, 467, 506, 506, 507, 507, 618, 618, 618, 618, 649, 649, 649, 649], "q = (1/2, 1/2, 0)": [79, 79, 80, 80, 90, 90, 92, 92, 101, 101, 103, 103, 115, 115, 116, 116, 122, 122, 126, 126, 146, 146, 146, 146, 150, 150, 154, 154, 202, 202, 206, 206, 212, 212, 219, 219, 237, 237, 246, 246, 252, 252, 255, 255, 255, 255, 259, 259, 317, 317, 317, 317, 341, 341, 343, 343, 348, 348, 350, 350, 383, 383, 388, 388, 413, 413, 418, 418, 480, 480, 480, 480, 484, 484, 486, 486, 619, 619, 619, 619, 649, 649, 649, 649]}, "dispersion_cm-1": {"(ζ, 0, 0)": {"ζ = 0": [0, 0, 0, 56, 56, 67, 67, 80, 80, 103, 103, 104, 104, 118, 118, 121, 121, 133, 133, 134, 142, 146, 146, 148, 148, 163, 163, 180, 190, 203, 203, 205, 208, 208, 213, 213, 229, 229, 237, 237, 240, 240, 245, 245, 251, 257, 289, 289, 298, 298, 338, 338, 338, 338, 348, 348, 349, 349, 350, 350, 375, 375, 375, 375, 377, 386, 386, 396, 443, 459, 459, 461, 461, 469, 530, 557, 557, 563, 620, 620, 620, 620, 660, 660], "ζ = 1/2*": [69, 71, 71, 77, 82, 87, 87, 90, 91, 92, 92, 94, 96, 99, 106, 114, 114, 115, 119, 126, 138, 149, 149, 152, 187, 187, 188, 190, 192, 193, 193, 203, 209, 211, 211, 213, 214, 216, 221, 225, 227, 229, 233, 233, 237, 242, 244, 249, 316, 318, 320, 320, 325, 327, 328, 330, 333, 333, 334, 334, 357, 370, 370, 374, 376, 376, 377, 379, 452, 460, 460, 470, 506, 507, 507, 507, 618, 618, 618, 618, 649, 649, 649, 649], "ζ = 1": [34, 34, 36, 36, 72, 72, 77, 77, 79, 79, 96, 96, 109, 109, 119, 119, 122, 122, 127, 127, 145, 145, 153, 153, 171, 171, 172, 172, 190, 190, 198, 198, 211, 211, 225, 225, 226, 226, 235, 235, 240, 240, 243, 243, 251, 251, 294, 294, 295, 295, 336, 336, 340, 340, 348, 348, 349, 349, 349, 349, 374, 374, 375, 375, 388, 388, 394, 394, 455, 455, 455, 455, 464, 464, 545, 545, 556, 556, 620, 620, 620, 620, 660, 660]}, "(ζ, ζ, 0)": {"ζ = 0": [0, 0, 0, 56, 56, 67, 67, 80, 80, 103, 103, 104, 104, 118, 118, 121, 121, 133, 133, 134, 142, 146, 146, 148, 148, 163, 163, 180, 190, 203, 203, 205, 208, 208, 213, 213, 229, 229, 237, 237, 240, 240, 245, 245, 251, 257, 289, 289, 298, 298, 338, 338, 338, 338, 348, 348, 349, 349, 350, 350, 375, 375, 375, 375, 377, 386, 386, 396, 443, 459, 459, 461, 461, 469, 530, 557, 557, 563, 620, 620, 620, 620, 660, 660], "ζ = 1/4*": [42, 58, 68, 69, 78, 79, 84, 84, 94, 96, 96, 101, 102, 105, 108, 118, 120, 122, 126, 129, 130, 137, 152, 153, 154, 154, 183, 200, 202, 205, 208, 209, 211, 211, 212, 218, 221, 222, 223, 227, 231, 234, 243, 249, 252, 253, 268, 270, 311, 314, 319, 325, 331, 332, 337, 337, 339, 339, 342, 342, 366, 369, 370, 376, 376, 385, 400, 403, 451, 471, 471, 472, 474, 474, 517, 530, 601, 601, 631, 631, 643, 643, 644, 644], "ζ = 1/2": [79, 79, 80, 80, 90, 90, 92, 92, 101, 101, 103, 103, 115, 115, 116, 116, 122, 122, 126, 126, 146, 146, 146, 146, 150, 150, 154, 154, 202, 202, 206, 206, 212, 212, 219, 219, 237, 237, 246, 246, 252, 252, 255, 255, 255, 255, 259, 259, 317, 317, 317, 317, 341, 341, 343, 343, 348, 348, 350, 350, 383, 383, 388, 388, 413, 413, 418, 418, 480, 480, 480, 480, 484, 484, 486, 486, 619, 619, 619, 619, 649, 649, 649, 649]}, "(0, 0, ζ)": {"ζ = 0": [0, 0, 0, 56, 56, 67, 67, 80, 80, 103, 103, 104, 104, 118, 118, 121, 121, 133, 133, 134, 142, 146, 146, 148, 148, 163, 163, 180, 190, 203, 203, 205, 208, 208, 213, 213, 229, 229, 237, 237, 240, 240, 245, 245, 251, 257, 289, 289, 298, 298, 338, 338, 338, 338, 348, 348, 349, 349, 350, 350, 375, 375, 375, 375, 377, 386, 386, 396, 443, 459, 459, 461, 461, 469, 530, 557, 557, 563, 620, 620, 620, 620, 660, 660], "ζ = 1/2*": [18, 18, 40, 49, 49, 71, 71, 79, 79, 99, 99, 108, 108, 110, 118, 118, 121, 121, 130, 130, 145, 145, 151, 151, 159, 167, 167, 178, 193, 195, 195, 203, 212, 212, 217, 217, 228, 228, 237, 237, 240, 240, 244, 244, 251, 254, 291, 291, 297, 297, 337, 337, 340, 340, 348, 348, 349, 349, 349, 350, 374, 374, 375, 375, 384, 387, 387, 396, 446, 457, 457, 463, 463, 465, 534, 556, 557, 558, 620, 620, 620, 620, 660, 660], "ζ = 1": [34, 34, 36, 36, 72, 72, 77, 77, 79, 79, 96, 96, 109, 109, 119, 119, 122, 122, 127, 127, 145, 145, 153, 153, 171, 171, 172, 172, 190, 190, 198, 198, 211, 211, 225, 225, 226, 226, 235, 235, 240, 240, 243, 243, 251, 251, 294, 294, 295, 295, 336, 336, 340, 340, 348, 348, 349, 349, 349, 349, 374, 374, 375, 375, 388, 388, 394, 394, 455, 455, 455, 455, 464, 464, 545, 545, 556, 556, 620, 620, 620, 620, 660, 660]}}, "density_of_states": {"bin_width_cm-1": 40, "percent_of_modes": [0, 5, 15, 8, 6, 15, 6, 4, 12, 8, 1, 6, 3, 1, 1, 5, 4]}, "mean_frequency_cm-1": 281, "mean_frequency_by_element_cm-1": {"Sr": 134, "Rh": 241, "O": 365}, "debye_temperature_of_the_mean_frequency_K": 540, "widest_gap_cm-1": 25, "branch_groups": [{"branches": 68, "range_cm-1": [0, 418], "kinetic_energy_percent": {"O": 49, "Sr": 35, "Rh": 16}}, {"branches": 16, "range_cm-1": [443, 660], "kinetic_energy_percent": {"O": 94}}], "zero_point_energy_meV_per_atom": 52.3, "vibrational_free_energy_meV_per_atom": {"50 K": 52, "100 K": 50, "200 K": 37, "298 K": 16, "600 K": -87, "1000 K": -281}, "vibrational_entropy_J_per_K_mol_atoms": {"50 K": 2.0, "100 K": 6.9, "200 K": 16.7, "298 K": 24.4, "600 K": 40.2, "1000 K": 52.6}, "isochoric_heat_capacity_J_per_K_mol_atoms": {"50 K": 4.3, "100 K": 10.4, "200 K": 17.7, "298 K": 20.9, "600 K": 23.7, "1000 K": 24.5}, "isochoric_specific_heat_at_298_K_J_per_g_K": 0.427, "mean_on_site_force_constant_N_per_m": {"Sr": 112, "Rh": 458, "O": 148}, "rms_displacement_along_one_axis_at_298_K_Å": null, "rms_displacement_along_one_axis_at_0_K_Å": null, "rms_displacement_by_axis_at_298_K_Å": null}, "measured": ["Measured: Debye temperature 440 K (roughly, from the low-temperature heat capacity, on a single crystal)."], "ground_state": {"method": "r²SCAN", "program": "dft", "energy_above_hull_meV_per_atom": 0, "magnetic_order": "ferromagnetic", "kind_of_order_is_decided_in_this_method": false}, "notes_on_the_results": {"notes": ["No mode is imaginary at the wavevectors that were calculated. Between them the interpolation dips to 11i cm⁻¹ in a few modes, which is probably its own error. Calculated directly at q = (1/8, 1/8, 0), where it gave 11i, the lowest mode is 31 cm⁻¹.", "The zone's boundary is listed only where a wave doubles the cell. The softest mode there has 58% of its kinetic energy on Sr, 24% on Rh and 18% on O, and moves the atoms mostly perpendicular to c.", "The displacements are unsettled and may be far off, and the sums at 50 to 200 K are less sure than the rest, since they rest on the longest waves, which the interpolation makes too soft.", "It's calculated as a metal, without LO–TO splitting, so if the real crystal has a gap, the top of each band of modes may be too low.", "The forces are those of its calculated ferromagnetic order at 0 K.", "The dispersion's lines are in the reciprocal axes of the conventional cell, and run from Γ up to the wave that doubles the primitive cell. A point with * is interpolated, which is least sure for the lowest branches, and can make a real mode imaginary. Here the interpolation may well make the lowest modes too soft.", "The remaining notes are on the crystal's structure and ground state.", "The magnetic order is undecided, since the lowest states are too close to rank with confidence.", "The Rh ions lie on a symmetry axis and, by a rough count from the net moment, may have their d level partly filled. Uniform strains that split it led to no clearly lower state, but no run started from a Jahn–Teller distortion that alternates from ion to ion. So r²SCAN could have missed a gap that needs such a distortion, or an order of the orbitals or charges.", "The ground state leaves out spin–orbit coupling, which is strong on Rh, and can change or remove the moments, and with them the order and any gap."]}, "run_times": {"this_property": ["r²SCAN single point, 56 runs (spin-polarised): from 32 s (28 atoms, 512 k-points) to 14 min (56 atoms, 196 k-points) on 16 vCPUs, summing to 5.2 h.", "r²SCAN single point, 18 runs (spin-polarised): from 5.2 min to 19 min (both of those: 56 atoms, 256 k-points) on 32 vCPUs, summing to 2.9 h.", "phonopy, phonon spectrum and thermal properties from given force constants (28 atoms): 3 s on 4 vCPUs (AMD EPYC).", "phonopy, phonon density of states from given force constants (28 atoms): 2 s on 4 vCPUs (AMD EPYC).", "phonopy, phonon dispersion from given force constants (28 atoms): 2 s on 4 vCPUs (AMD EPYC).", "Together these used 177 vCPU-hours."]}}